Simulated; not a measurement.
{"formula": "La2O2(O2)", "space_group": "Immm", "property": "lattice thermal conductivity", "of": {"temperature_K": 300}, "method": {"name": "the phonons' Boltzmann equation with three-phonon, four-phonon and isotope scattering, and wave-like tunnelling between branches, on forces from r²SCAN", "program": "The DFT code, phono3py 4.13 and FourPhonon 1.3, with our own scripts for the force constants", "known_error": "In our test of r²SCAN near 300 K on 7 crystals with such strongly damped phonons, it was typically a factor of 1.4 from the measured value, and mostly too low."}, "notes": ["The conductivity is a mean over directions, for the perfect lattice as it is at 0 K, whether or not that survives to this temperature.", "The force constants were fitted to the forces in 156 randomly displaced supercells, with Born charges found by perturbation theory with r²SCAN.", "The strongest bonds set the cubic forces' share, which says little of a loosely held atom.", "The carriers' medians are weighted by the heat that each mode carries, and that of the free path needn't be the product of the other two. These medians follow whichever modes still carry the heat, so more scattering can raise them.", "The carriers' speed along a direction is only its part that way, and the figures that name no direction are of the mean.", "Branches are counted from the lowest at each wavevector.", "The phonons' mesh has 1,950 wavevectors, and a listed mode's share of the heat is that of all its equivalent wavevectors together. The modes nearest Γ also stand for the longer waves that the mesh misses, so their shares, and those of the lowest frequencies, depend on the mesh.", "Tunnelling between branches is in the conductivity, and is left out of the shares of the heat and of the medians.", "An element's sites are numbered in the order in which the structure lists them.", "Wavevectors q are in the reciprocal axes of the conventional cell.", "The remaining notes are on the crystal's structure and ground state.", "The gap in r²SCAN is typically 20 to 30% too narrow, by our tests."], "caution": "Some of these results are doubtful; see the notes after them.", "structure": {"cell": {"a": 3.738, "b": 4.418, "c": 12.002}, "sites": [["La", "4i", 0, 0, 0.3513], ["O", "4g", 0, 0.331, 0], ["O", "4j", 0.5, 0, 0.2301]], "relaxed_in": "r²SCAN", "starting_structure": "a calculated one from the Alexandria database"}, "values": {"conductivity_W_per_m_K": 8.8, "conductivity_by_axis_W_per_m_K": {"a": 11, "b": 9.8, "c": 5.2}, "isotopically_pure_conductivity_W_per_m_K": 8.8, "conductivity_in_100_nm_grains_W_per_m_K": 6.2, "conductivity_by_axis_within_one_100_nm_grain_W_per_m_K": {"a": 8.3, "b": 7.2, "c": 3.2}, "frequency_below_which_heat_is_carried_in_100_nm_grains_cm-1": {"50%": 89, "90%": 323}, "percent_of_heat_by_the_lowest_three_branches_in_100_nm_grains": 65, "lattice_thermal_diffusivity_mm2_per_s": 4.2, "isochoric_heat_capacity_MJ_per_m3_K": 2.11, "heat_carriers": {"median_free_path_nm": 24, "median_speed_km_per_s": 2.7, "median_lifetime_ps": 9.1, "percent_of_heat_capacity_that_carries_half_the_heat": 3.0}, "heat_carriers_along_the_best_direction": {"median_speed_km_per_s": 2.1, "median_lifetime_ps": 7.2, "percent_of_heat_capacity_that_carries_half_the_heat": 2.6}, "heat_carriers_along_the_worst_direction": {"median_speed_km_per_s": 2.2, "median_lifetime_ps": 17, "percent_of_heat_capacity_that_carries_half_the_heat": 0.39}, "frequency_below_which_heat_is_carried_cm-1": {"50%": 71, "90%": 262}, "percent_of_heat_by_frequency_cm-1": {"0 to 50": 32, "50 to 100": 35, "100 to 150": 15, "150 to 200": 7, "200 to 250": 1, "250 to 300": 1, "300 to 350": 5, "over 350": 5}, "percent_of_heat_by_branch": {"1": 23, "2": 31, "3": 21, "4": 7, "5": 5, "6": 1, "7 to 18": 12}, "modes_that_carry_the_most_heat": [{"branch": 2, "at": "q = (1/15, 1/13, 1/5)", "equivalent_wavevectors": 8, "frequency_cm-1": 28, "speed_km_per_s": 3.0, "lifetime_ps": 79, "percent_of_heat": 2.1}, {"branch": 3, "at": "q = (1/15, 1/13, 0)", "equivalent_wavevectors": 4, "frequency_cm-1": 44, "speed_km_per_s": 5.5, "lifetime_ps": 36, "percent_of_heat": 1.8}, {"branch": 2, "at": "q = (1/15, 0, 1/5)", "equivalent_wavevectors": 4, "frequency_cm-1": 25, "speed_km_per_s": 3.1, "lifetime_ps": 110, "percent_of_heat": 1.8}, {"branch": 2, "at": "q = (1/15, 0, 0)", "equivalent_wavevectors": 2, "frequency_cm-1": 16, "speed_km_per_s": 2.8, "lifetime_ps": 220, "percent_of_heat": 1.6}, {"branch": 3, "at": "q = (1/15, 0, 0)", "equivalent_wavevectors": 2, "frequency_cm-1": 36, "speed_km_per_s": 6.1, "lifetime_ps": 45, "percent_of_heat": 1.6}, {"branch": 3, "at": "q = (0, 1/13, 1/5)", "equivalent_wavevectors": 4, "frequency_cm-1": 35, "speed_km_per_s": 4.5, "lifetime_ps": 47, "percent_of_heat": 1.5}, {"branch": 2, "at": "q = (0, 1/13, 0)", "equivalent_wavevectors": 2, "frequency_cm-1": 17, "speed_km_per_s": 2.8, "lifetime_ps": 190, "percent_of_heat": 1.5}, {"branch": 3, "at": "q = (0, 0, 1/5)", "equivalent_wavevectors": 2, "frequency_cm-1": 30, "speed_km_per_s": 5.4, "lifetime_ps": 54, "percent_of_heat": 1.4}], "heat_capacity_weighted_anharmonic_linewidth_percent_of_frequency": 5.0, "that_linewidth_without_four_phonon_scattering_percent": 1.5, "cubic_forces_at_classical_thermal_displacements_percent_of_harmonic": 17, "four_phonon_percent_of_heat_carrying_phonons_scattering": 9, "tunnelling_percent_of_conductivity": 2}, "ground_state": {"method": "r²SCAN", "program": "dft", "energy_above_hull_meV_per_atom": 78, "magnetic_order": "none"}, "notes_on_the_results": {"notes": ["The conductivity would be 15% higher without four-phonon scattering, and 4% lower in the relaxation-time approximation.", "Our own correction for the longest sound waves, which phono3py's mesh samples poorly, gives 7% of the conductivity.", "The grains' walls are taken to scatter every phonon. The conductivity in grains includes 0.20 W/(m K) of tunnelling, which was calculated again with the walls' scattering added to the modes' widths. The values by axis within one grain include tunnelling.", "By the fitted force constants, the lowest optical mode at Γ is 114 cm⁻¹, moving the atoms mostly along a, with 100% of its kinetic energy on La; and the lowest mode of the waves that double the cell, at the zone-boundary point q = (0, 0, 1), is 17 cm⁻¹, moving the atoms mostly along b, with 88% of its kinetic energy on La and 12% on O (11% on O2). Under 40 cm⁻¹ the fit can be off by tens of cm⁻¹, and can hide a weak instability. A mode can be low because its atoms are heavy, so these shares needn't show which atom is held most loosely.", "At 300 K its phonons are strongly damped. Heat then also shifts their frequencies, which is left out, and can change the value by a third or more.", "A separate calculation of its harmonic spectrum, by frozen waves, found no imaginary mode at its own wavevectors.", "The remaining notes are on the crystal's structure and ground state.", "The crystal lies 78 meV per atom above another structure of this formula, one built by analogy with a form of NdO₂, in space group C2/m."]}, "run_times": {"this_property": ["Drawing of randomly displaced supercells: 1 s on 4 vCPUs (AMD EPYC).", "r²SCAN single point, 160 runs: from 7 s (18 atoms, 12 k-points) to 20 s (30 atoms, 12 k-points) on 4 vCPUs (AMD EPYC), summing to 32 min.", "r²SCAN DFPT permittivity and Born charges with their ground state (6 atoms, 120 k-points, further k-points of its own for the field's response): 15 s on 4 vCPUs (AMD EPYC).", "phono3py and FourPhonon, phonon Boltzmann transport with three-phonon scattering and randomly sampled four-phonon processes, after a fit of force constants to given forces (6 atoms, 1,950 three-phonon q-points): 3.9 min on 16 vCPUs (Intel Xeon).", "Together these used 3.2 vCPU-hours."]}}